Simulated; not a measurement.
{"formula": "SrHg2Cl6", "space_group": "C2/m", "property": "refractive index and optical absorption", "method": {"name": "r²SCAN+rVV10 by independent particles, moved to HSE06's gap, without excitons, local fields, phonons or spin–orbit coupling", "program": "dft", "known_error": "In our tests on 54 crystals with direct gaps over 1.2 eV, it missed the refractive index measured below the gap by 3% on average, while Abbe numbers were about a quarter too high, and absorption near the edge was often only half the measured."}, "notes": ["Local fields would lower the index and the absorption most for light polarised perpendicular to its layers. In our tests on four layered semiconductors, that index less the one within the layers was 0.2 to 0.6 too high, so a large birefringence may be half the real one, and a small one many times too small or of the wrong sign. If p, d or f levels of Hg form a band edge, spin–orbit coupling mixes them, which can shrink the spread between polarisations.", "The onsets share the error of HSE06's gap. In our tests on 150 semiconductors to which it gave 1 to 4 eV, HSE06 missed the measured gap by 0.3 eV on average, and was up to about 1 eV too narrow in ionic ones.", "The remaining notes are on the crystal's structure and ground state.", "The gap of a halide in r²SCAN+rVV10 is typically 25 to 35% too narrow, by our tests."], "caution": "The crystal's structure or ground state is in some doubt; see the notes after the results.", "structure": {"cell": {"a": 13.915, "b": 4.316, "c": 8.741, "beta": 98.1}, "sites": [["Sr", "2a", 0, 0, 0], ["Hg", "4i", 0.2297, 0, 0.7267], ["Cl", "4i", 0.0561, 0, 0.6928], ["Cl", "4i", 0.1853, 0, 0.3482], ["Cl", "4i", 0.3573, 0, 0.9823]], "relaxed_in": "r²SCAN+rVV10", "starting_structure": "a calculated one from the Alexandria database"}, "values": {"refractive_index_at_long_wavelengths": 1.86, "electronic_permittivity": 3.45, "refractive_index_at_589_nm": 1.91, "refractive_index_at_589_nm_by_polarisation": {"at 3° from c": 1.83, "along b": 1.89, "nearly perpendicular to the bc plane": 2.02}, "birefringence_at_long_wavelengths": 0.162, "birefringence_at_589_nm": 0.191, "abbe_number": 20, "onset_of_direct_absorption_at_1_per_μm_eV": 3.55, "onset_above_band_gap_eV": 0.11, "onset_of_direct_absorption_at_10_per_μm_eV": 4.07, "direct_absorption_at_589_nm_per_μm": 0, "efficiency_of_an_ideal_solar_cell_0.5_μm_thick_by_direct_absorption_percent": 1.0}, "ground_state": {"method": "r²SCAN+rVV10", "program": "dft", "energy_above_hull_meV_per_atom": 89, "magnetic_order": "none"}, "notes_on_the_results": {"notes": ["Every transition is moved up by 0.86 eV, which makes the least direct gap 3.52 eV, as in HSE06. The band gap in HSE06 is 3.44 eV, and without phonons nothing is absorbed between the two.", "The transition across r²SCAN+rVV10's least direct gap, at Γ, is allowed: its Kane energy 2|p|²/m is 1.59 eV, as a mean over polarisations. That is summed over the 2 transitions within about 0.03 eV of the lowest.", "Some polarisation reaches 1 per μm at 3.52 eV, and at 3.86 eV all of them do, a spread of 0.33 eV. The first polarisation lies along a and the last along b, 90° apart.", "Up to 11 eV, the mean ε₂, smoothed by 0.1 eV, has peaks of 2.5 at 5.4 eV, 1.6 at 6.3 eV, 1.7 at 6.9 eV and 4.7 at 10.2 eV.", "The remaining notes are on the crystal's structure and ground state.", "The crystal's relaxation moved far from the starting structure."]}, "run_times": {"this_property": ["HSE06 single point (9 atoms, 48 k-points): 17 s on 16 vCPUs (Intel Xeon).", "r²SCAN+rVV10 single point with independent-particle optics (9 atoms, 80 k-points, 40-point k-mesh for the optics, 98 bands, k·p interpolation between the k-points): 82 s on 4 vCPUs (Intel Xeon).", "r²SCAN+rVV10 single point with independent-particle optics (9 atoms, 80 k-points, 1 k-point for the optics, 25 empty bands): 30 s on 4 vCPUs (Intel Xeon).", "Together these used 12 vCPU-minutes."]}}